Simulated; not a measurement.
{"formula": "K3Fe2O4", "space_group": "Fdd2", "property": "phonon spectrum", "method": {"name": "harmonic phonons by finite displacements in r²SCAN+U", "program": "The DFT code for the forces and phonopy 4.13 for the dynamical matrices, with our own scripts for the force constants, their interpolation and the sums", "known_error": "In our tests of r²SCAN on magnetic insulators, mostly with a U, the highest optical frequency at Γ, without any longitudinal shift, was typically 1% from the measured one and at worst 35% (17 crystals), and the entropy, which lacks the spins' part, up to 22% too low (4). Those tests had phonopy's usual interpolation, and not this one, which hasn't been tested against measurement. It's least sure for the softest sound waves, which it can make too stiff or too soft, and so for the displacements, above all in layers, chains or molecules."}, "notes": ["The force constants are from frozen waves at 5 distinct wavevectors, on a superlattice that is at least 11 Å across.", "The LO–TO splitting is from Born charges and ε∞ found by perturbation theory with PBEsol+U, on the crystal as relaxed in PBEsol+U, with a U of 3.5 eV on Fe, so the longitudinal modes and the highest frequency are less sure than the rest.", "The sums over the modes are given whether or not the crystal survives to each temperature, and leave out anharmonicity, thermal expansion and the spins' part.", "The forces are those of its calculated ferrimagnetic order at 0 K.", "An instability between the calculated wavevectors could be missed, as could a weak one to a uniform strain.", "The Debye temperature is that of a Debye spectrum with the same mean frequency, and can lie far from the usual one, which rests on the sound waves.", "Wavevectors q are in the reciprocal axes of the conventional cell. After ≡ comes the shortest equivalent one.", "The remaining notes are on the crystal's structure and ground state.", "In our tests on oxides, the gap in r²SCAN with a U missed measured ones by 0.5 eV on average, and was about as often too wide as too narrow.", "r²SCAN+U can choose the wrong magnetic order, or give one to a crystal that really has none.", "With a U, an order of the d orbitals can distort a crystal far more than it really does."], "caution": "Some of these results are doubtful; see the notes after them.", "structure": {"cell": {"a": 5.985, "b": 11.438, "c": 16.758}, "sites": [["K", "8a", 0, 0, 0], ["K", "8a", 0, 0, 0.218], ["K", "8a", 0, 0, 0.606], ["Fe", "8a", 0, 0, 0.414], ["Fe", "8a", 0, 0, 0.8001], ["O", "16b", 0.0159, 0.1825, 0.1121], ["O", "16b", 0.1201, 0.1188, 0.7343]], "relaxed_in": "r²SCAN+U (U = 2.5 eV on Fe)", "starting_structure": "a measured one from the Crystallography Open Database"}, "values": {"has_imaginary_modes": false, "highest_frequency_cm-1": 668, "optical_frequencies_at_gamma_cm-1": [40, 42, 70, 96, 96, 105, 120, 124, 129, 133, 135, 141, 146, 158, 159, 162, 166, 170, 175, 177, 187, 203, 204, 205, 209, 217, 226, 248, 249, 249, 256, 279, 280, 283, 294, 299, 302, 313, 342, 348, 364, 371, 375, 513, 541, 547, 549, 550, 635, 654, 667], "frequencies_at_zone_boundary_cm-1": {"q = (0, 0, 1)": [33, 33, 66, 66, 71, 71, 95, 95, 105, 105, 108, 108, 122, 122, 147, 147, 160, 160, 167, 167, 174, 174, 186, 186, 203, 203, 216, 216, 229, 229, 255, 255, 256, 256, 280, 280, 287, 287, 296, 296, 335, 335, 364, 364, 374, 374, 544, 544, 549, 549, 626, 626, 663, 663], "q = (1/2, 1/2, 1/2)": [40, 70, 78, 85, 91, 94, 100, 109, 113, 117, 122, 128, 131, 137, 142, 144, 151, 153, 157, 166, 174, 176, 181, 188, 189, 195, 207, 210, 216, 221, 236, 241, 249, 265, 267, 271, 274, 293, 299, 316, 334, 335, 353, 367, 371, 395, 515, 524, 545, 549, 624, 658, 659, 667], "q = (0, 1, 0)": [67, 67, 83, 83, 84, 84, 113, 113, 123, 123, 129, 129, 137, 137, 146, 146, 153, 153, 157, 157, 168, 168, 180, 180, 201, 201, 213, 213, 223, 223, 239, 239, 266, 266, 271, 271, 277, 277, 302, 302, 323, 323, 344, 344, 408, 408, 526, 526, 550, 550, 640, 640, 657, 657], "q = (1, 0, 0) ≡ (0, 1, 1)": [70, 70, 83, 83, 84, 84, 107, 107, 109, 109, 130, 130, 139, 139, 147, 147, 164, 164, 165, 165, 170, 170, 182, 182, 191, 191, 205, 205, 224, 224, 243, 243, 261, 261, 272, 272, 282, 282, 307, 307, 312, 312, 346, 346, 410, 410, 522, 522, 550, 550, 637, 637, 659, 659]}, "dispersion_cm-1": {"(ζ, 0, 0)": {"ζ = 0": [0, 0, 0, 40, 58, 70, 96, 97, 105, 120, 124, 129, 135, 136, 145, 147, 158, 159, 162, 166, 170, 175, 177, 187, 204, 204, 205, 209, 219, 226, 248, 249, 249, 257, 279, 283, 291, 299, 302, 313, 329, 342, 348, 364, 371, 375, 513, 541, 549, 549, 635, 641, 654, 667], "ζ = 1/2*": [67, 67, 75, 77, 83, 100, 101, 103, 112, 114, 125, 128, 131, 139, 142, 142, 152, 155, 155, 167, 174, 179, 181, 185, 190, 192, 198, 212, 215, 222, 243, 246, 251, 265, 265, 271, 279, 286, 299, 322, 327, 340, 346, 361, 381, 391, 519, 521, 546, 548, 626, 651, 664, 667], "ζ = 1": [70, 70, 83, 83, 84, 84, 107, 107, 109, 109, 130, 130, 139, 139, 147, 147, 164, 164, 165, 165, 170, 170, 182, 182, 191, 191, 205, 205, 224, 224, 243, 243, 261, 261, 272, 272, 282, 282, 307, 307, 312, 312, 346, 346, 410, 410, 522, 522, 550, 550, 637, 637, 659, 659]}, "(0, ζ, 0)": {"ζ = 0": [0, 0, 0, 42, 46, 70, 96, 96, 113, 120, 126, 129, 133, 135, 141, 147, 158, 159, 162, 170, 171, 175, 178, 187, 203, 204, 209, 209, 217, 229, 248, 249, 256, 265, 280, 283, 287, 294, 299, 302, 313, 342, 348, 364, 375, 402, 513, 542, 547, 550, 624, 635, 654, 667], "ζ = 1/2*": [43, 45, 60, 74, 78, 90, 94, 105, 109, 122, 122, 128, 134, 135, 140, 147, 155, 160, 164, 165, 168, 173, 181, 189, 194, 205, 209, 210, 218, 227, 250, 250, 257, 262, 277, 281, 283, 286, 296, 308, 310, 337, 344, 351, 394, 407, 516, 539, 545, 550, 629, 645, 649, 664], "ζ = 1": [67, 67, 83, 83, 84, 84, 113, 113, 123, 123, 129, 129, 137, 137, 146, 146, 153, 153, 157, 157, 168, 168, 180, 180, 201, 201, 213, 213, 223, 223, 239, 239, 266, 266, 271, 271, 277, 277, 302, 302, 323, 323, 344, 344, 408, 408, 526, 526, 550, 550, 640, 640, 657, 657]}, "(0, 0, ζ)": {"ζ = 0": [0, 0, 0, 40, 42, 70, 96, 96, 105, 120, 124, 133, 133, 135, 141, 151, 158, 159, 162, 166, 174, 175, 177, 187, 203, 205, 209, 217, 226, 233, 248, 249, 249, 256, 279, 280, 283, 294, 302, 313, 328, 342, 351, 364, 371, 375, 541, 547, 549, 550, 610, 635, 654, 667], "ζ = 1/2*": [26, 29, 45, 46, 55, 75, 90, 96, 99, 113, 122, 122, 123, 135, 150, 152, 155, 161, 162, 169, 169, 175, 178, 188, 202, 205, 216, 218, 221, 234, 252, 252, 252, 257, 279, 280, 281, 294, 300, 304, 330, 340, 356, 366, 372, 375, 542, 546, 549, 550, 616, 633, 658, 666], "ζ = 1": [33, 33, 66, 66, 71, 71, 95, 95, 105, 105, 108, 108, 122, 122, 147, 147, 160, 160, 167, 167, 174, 174, 186, 186, 203, 203, 216, 216, 229, 229, 255, 255, 256, 256, 280, 280, 287, 287, 296, 296, 335, 335, 364, 364, 374, 374, 544, 544, 549, 549, 626, 626, 663, 663]}}, "density_of_states": {"bin_width_cm-1": 40, "percent_of_modes": [1, 6, 12, 16, 13, 9, 11, 7, 6, 3, 1, 0, 1, 6, 0, 2, 5]}, "mean_frequency_cm-1": 257, "mean_frequency_by_element_cm-1": {"K": 143, "Fe": 231, "O": 356}, "debye_temperature_of_the_mean_frequency_K": 493, "widest_gap_cm-1": 102, "branch_groups": [{"branches": 46, "range_cm-1": [0, 411], "kinetic_energy_percent": {"K": 39, "O": 37, "Fe": 24}}, {"branches": 4, "range_cm-1": [513, 551], "kinetic_energy_percent": {"O": 82, "Fe": 18}}, {"branches": 4, "range_cm-1": [610, 668], "kinetic_energy_percent": {"O": 92}}], "zero_point_energy_meV_per_atom": 47.8, "vibrational_free_energy_meV_per_atom": {"50 K": 48, "100 K": 45, "200 K": 31, "298 K": 8, "600 K": -102, "1000 K": -306}, "vibrational_entropy_J_per_K_mol_atoms": {"50 K": 2.2, "100 K": 7.8, "200 K": 18.5, "298 K": 26.5, "600 K": 42.5, "1000 K": 54.9}, "isochoric_heat_capacity_J_per_K_mol_atoms": {"50 K": 4.8, "100 K": 11.8, "200 K": 18.6, "298 K": 21.4, "600 K": 23.9, "1000 K": 24.6}, "isochoric_specific_heat_at_298_K_J_per_g_K": 0.657, "mean_on_site_force_constant_N_per_m": {"K": 55, "Fe": 235, "O": 147}, "rms_displacement_along_one_axis_at_298_K_Å": {"K": 0.13, "Fe": 0.084, "O": 0.107}, "rms_displacement_along_one_axis_at_0_K_Å": {"K": 0.06, "Fe": 0.043, "O": 0.064}, "rms_displacement_by_axis_at_298_K_Å": {"K": {"a": 0.147, "b": 0.124, "c": 0.116}, "Fe": {"a": 0.081, "b": 0.085, "c": 0.087}, "O": {"a": 0.105, "b": 0.106, "c": 0.109}}}, "ground_state": {"method": "r²SCAN+U", "program": "dft", "energy_above_hull_meV_per_atom": 36, "magnetic_order": "ferrimagnetic"}, "notes_on_the_results": {"notes": ["For the interpolation, each force constant, apart from the dipoles' part, which is summed by Ewald's method, is shared among its pair's periodic images, with weights that fall as the seventh power of their distance, and the shares are then adjusted to meet Born and Huang's conditions of rotational invariance and zero stress. That leaves the modes at the superlattice's own wavevectors as they were calculated.", "The optical frequencies at Γ are without the shift of the longitudinal modes, which takes none above the highest.", "The zone's boundary is listed only where a wave doubles the cell. The softest mode there has 72% of its kinetic energy on K, 15% on Fe and 13% on O. K moves furthest.", "Its d or f orbitals are ordered, and how its modes split depends on which of their states the search found.", "The dispersion's lines are in the reciprocal axes of the conventional cell, and run from Γ up to the wave that doubles the primitive cell. A point with * is interpolated, which is least sure for the lowest branches, and can make a real mode imaginary, or an imaginary one real. At ζ = 0 the longitudinal modes have their shift for that direction.", "The remaining notes are on the crystal's structure and ground state.", "The crystal's relaxation began in space group Fddd with 18 atoms in the primitive cell, and didn't keep that symmetry.", "The lowest calculated mixture of competing phases rests on the fitted energy of Fe, with which that metal's compounds are usually off by 0.1 eV for each of its atoms, and seldom by over 0.3. Alloys and other metal-rich compounds of Fe are left out in r²SCAN+U, and one of them might lower the mixture."]}, "run_times": {"this_property": ["r²SCAN+U single point, 131 runs (spin-polarised): from 25 s (18 atoms, 96 k-points) to 2.6 min (36 atoms, 48 k-points) on 16 vCPUs, summing to 3.2 h.", "PBEsol+U single point, 5 runs (18 atoms, spin-polarised): from 14 s (24 k-points, light settings) to 58 s (160 k-points) on 4 vCPUs (AMD EPYC), summing to 2.2 min.", "PBEsol+U search for the lowest filling of the orbitals, 2 runs (18 atoms, 12 k-points, spin-polarised, light settings): 15 to 45 s each on 4 vCPUs (AMD EPYC).", "PBEsol+U relaxation (18 atoms, 32 k-points, spin-polarised, 8 steps): 53 s on 4 vCPUs (AMD EPYC).", "PBEsol+U single point with band energies, 2 runs (18 atoms, 160 k-points, spin-polarised): 17 s (bands at 10 k-points) and 28 s (bands at 44 k-points) on 16 vCPUs (AMD EPYC).", "PBEsol+U DFPT permittivity and Born charges with their ground state (18 atoms, 75 k-points, further k-points of its own for the field's response, spin-polarised): 2.2 min on 16 vCPUs (AMD EPYC).", "phonopy, phonon spectrum and thermal properties from given force constants (18 atoms): 7 s on 4 vCPUs (AMD EPYC).", "phonopy, phonon spectrum and thermal properties from given force constants (18 atoms): 53 s on 1 vCPU (Intel Xeon).", "phonopy, phonon density of states from given force constants (18 atoms): 21 s on 1 vCPU (Intel Xeon).", "phonopy, phonon dispersion from given force constants (18 atoms): 1 s on 1 vCPU (Intel Xeon).", "Together these used 53 vCPU-hours."]}}